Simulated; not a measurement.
{"property": "capture of carriers at a defect's level", "host": "α-quartz SiO₂", "formula": "SiO2", "space_group": "P3_221", "defect": "Pt on a site of Si", "symbol": "Pt_Si", "level": "(0/-1)", "series": ["Capture at the levels of Pt_Si in α-quartz SiO₂", "Capture at the (0/-1) level of Pt_Si in α-quartz SiO₂, alone and with a neighbouring defect", "Capture at the (0/-1) level of defects on a site of Si in α-quartz SiO₂", "Capture at the (0/-1) level of Pt on a cation's site, in several hosts"], "method": "Every value is calculated by DFT, and not measured, in our plane-wave PAW DFT code. Each is under its method's name: the screened hybrid HSE06; DD-r²SCAN, which is r²SCAN with a share of 1/ε∞ = 0.417 of unscreened exact exchange; the middle-range hybrid HISS; or plain r²SCAN, whose gap is too narrow. The cell has 144 sites, on r²SCAN's lattice, with one mean-value k-point and smooth cutoffs centred on 510 eV (HSE06 and HISS) and 570 eV (DD-r²SCAN and r²SCAN). Each charge's start came from a search of many sites, shapes and spins in r²SCAN and HSE06. HSE06 relaxed those starts. To find two states that a downhill path joins, one charge's structure is then given the other charge and relaxed. Each method relaxed both states at those spins, and followed each along the line through the minima, with closed shells kept unpolarised. Lower electronic states were searched for at both minima's structures, and not at the other points. The points take a looser SCF tolerance than the default, which moved a test's energy by under 0.2 meV. Where the carrier leaves its orbital on the defect, the difference of the two curves is extended as a straight line. Levels have Kumagai and Oba's correction (Phys. Rev. B 89, 195205), and count from that method's own band edges. The ions beyond the cell are added, as a second vibration that a point charge displaces, to the relaxation energies, Huang–Rhys factors, light, barriers and cross-sections. Cross-sections follow Alkauskas, Yan and Van de Walle (Phys. Rev. B 90, 075202), on each method's anharmonic curves. All take HSE06's electron–phonon coupling with the bands within 26 meV of the edge, uncorrected for the cell's charge, and a point charge's Sommerfeld factor at HSE06's harmonic mean mass. That analysis is by our own code. There is no spin–orbit coupling, dispersion term, vibrational entropy or narrowing of the gap by vibrations.", "lab_check": {"result": "This kind missed most of the marks that were set before it was compared with measurements. Only its levels passed. The figures are HSE06's, mostly for Si, Ge and GaN, and no gate oxide or silicon nitride was checked.", "levels": "Passed in HSE06 and DD-r²SCAN, and missed in the other two. 55 of 57 were found, and missed by 0.13 eV on average (10% of the gap), and by up to 0.67. DD-r²SCAN's missed by 0.13, HISS's by 0.18 and r²SCAN's by 0.28. Differences within a host missed by 0.14 eV, which is 90% of their mean size, though those over 0.2 eV had the right sign in 93% of pairs. The only three in oxides (Ga₂O₃ and ZnO) were all about 0.4 eV too shallow (34 to 71% of their depth). HSE06's gaps of GaN and AlN are 8% too narrow, and the other hybrids' 5 to 16% too wide. Oxides' gaps may be further off.", "relaxation_energies": "Missed. 20 were too large by 0.17 eV on average (53% of the measured mean), as an offset and not a factor, and the other hybrids' were larger still. In GaN about 0.07 eV of that comes from how the measured ones are defined. Changes within a host were good to 28%, and those over 0.1 eV had the right sign in 96% of pairs. Ten phonon energies were 37% too low, largely as they leave out the ions beyond the cell.", "light": "Missed. All 16 energies were too low, by 0.45 eV on average (17%; DD-r²SCAN's missed by 12% and HISS's by 11%) and by up to 1.3 in ZnO, though changes over 0.2 eV within a host all had the right sign. Ten widths in GaN were within 11% on average, but their order was unreliable.", "cross_sections": "Missed badly. 30 of 44 got a value. The 16 that release under three times their relaxation energy were off by a median factor of 10, and by up to 10⁵. The other 14 were off by a median factor of about 6,000, and by up to 10¹⁰ or more, nearly all too low, as were all 7 at attractive centres.", "barriers": "Missed. The cross-sections' own had a value for only 11, which missed by 0.02 eV on average, or as much as their size. Of the 16 classical barriers on the curves, 8 were under 0.1 eV, and the rest were 0.12 to 2.3 eV. So a high barrier or a small cross-section here doesn't show that the real capture is slow."}, "known_error": "A random sample, of 69 levels of 25 defects, was repeated in HSE06 in a cell about twice as large, at one k-point. In gaps over 2 eV the levels moved by 0.3% of the gap on average, the relaxation energies by 1.5% of their mean and the barriers by 5% of theirs. In narrower gaps those were 1.3%, 7% and 27%, the last mostly in a few cases. Cross-sections typically moved under twofold, but at worst by over 10⁵ (in Ge). By the later, fuller set of those repeats, about one in nine distances between the minima, and one in seven Huang–Rhys factors, moved by 10% or more. Searching 26 crossings in all coordinates changed their barriers by about 20% of their mean, and lowered 5 by over 0.1 eV. In a small cell, VASP's HSE06 repeated 172 sums of the two relaxation energies to 0.3% of their mean in the wider gaps, and to 0.5% in the narrower. In one more it ended in another electronic state, and was 55% higher. A barrier that rests on an extended curve is rough. Searching 47 defects again, with three times the random moves, found a state that was over 0.1 eV lower at 5 of their 154 stable charges (3%), all in oxides.", "definitions": "Q is the mass-weighted distance along the straight line from the higher charge's minimum (x = 0) to the lower's (x = 1). A charge's relaxation energy is its energy at the other's structure above its own minimum. Its phonon energy is from the cell's curvature along Q about that minimum, and its Huang–Rhys factor counts the phonons in its relaxation. A barrier on the curves is the least classical energy at which the two states meet, with the carrier at its band's edge. Tunnelling or a crossing off the line can make a real activation energy far lower, and a repulsive centre's field adds to it. Marcus's is (released − λ)²/4λ, for the mean relaxation energy λ, where the two are within twofold. A capture is inverted if it releases more than the final charge's relaxation energy. Light's energies are vertical ones, between the level and that band's edge. They're given where they lie in the gap and both charges keep the carrier on the defect, and don't show that it glows. A width is at half height, for a Gaussian. It takes one vibration along the line for all those in the cell, and so is narrower than they would give wherever soft and stiff ones both take part. A cross-section is for direct capture by many phonons alone, into one final structure, and is the coefficient over √(3kT/m), with the density-of-states mass. It leaves out capture through excited or hydrogen-like states, other vibrations, Auger capture and light, so a real one can be far larger. The carrier is taken to be in its band, though many oxides trap holes by themselves. A host's atom between the sites, with an empty site beside it, has sometimes just swung aside by about 1 Å, with its bonds whole. A small v is a vacancy.", "notes_with_values_in_HSE06_unless_they_name_another_method": ["Some of these results are doubtful; see the notes after them."], "band_gap_eV": {"HSE06": 7.82, "DD-r²SCAN": 10.58, "HISS": 8.97, "r²SCAN": 6.61}, "level_above_valence_band_eV": {"HSE06": 3.35, "DD-r²SCAN": 4.72, "HISS": 3.78, "r²SCAN": 2.75}, "distance_between_the_minima_u½Å": {"HSE06": 4.7, "DD-r²SCAN": 3.68, "HISS": 3.99, "r²SCAN": 5.61}, "longest_move_of_an_atom_Å": {"HSE06": 0.65, "DD-r²SCAN": 0.48, "HISS": 0.53, "r²SCAN": 0.79}, "part_of_each_relaxation_energy_from_ions_beyond_the_cell_eV": 0.33, "states": [{"charge": 0, "net_spin_μB": 2, "structure_in_HSE06": "One Pt lies on a 4-fold site of Si, with 4 O at 1.87 to 1.89 Å.", "relaxation_energy_eV": {"HSE06": 1.01, "DD-r²SCAN": 1.09, "HISS": 1.06, "r²SCAN": 0.94}, "phonon_energy_meV": {"HSE06": 18, "DD-r²SCAN": 22, "HISS": 20, "r²SCAN": 17}, "Huang_Rhys_factor": {"HSE06": 40.0, "DD-r²SCAN": 38.0, "HISS": 39.0, "r²SCAN": 39.0}}, {"charge": -1, "net_spin_μB": 1, "structure_in_HSE06": "One O lies between the sites, with 1 Si at 1.57 Å and 1 Pt at 1.95 Å. One Pt lies on a 4-fold site of Si, with 4 O at 1.89 to 1.95 Å. A 2-fold site of O is empty, 1.38 Å from the O and 1.57 Å from the Pt. Those two atoms are 1.95 Å apart.", "relaxation_energy_eV": {"HSE06": 1.02, "DD-r²SCAN": 1.12, "HISS": 1.1, "r²SCAN": 0.97}, "phonon_energy_meV": {"HSE06": 21, "DD-r²SCAN": 25, "HISS": 23, "r²SCAN": 21}, "Huang_Rhys_factor": {"HSE06": 35.0, "DD-r²SCAN": 34.0, "HISS": 35.0, "r²SCAN": 34.0}}], "electron_capture": {"reaction": "Pt_Si(0) + e⁻ → Pt_Si(-1)", "centre": "neutral", "energy_released_eV": {"HSE06": 4.47, "DD-r²SCAN": 5.86, "HISS": 5.19, "r²SCAN": 3.86}, "barrier_rests_on_an_extended_curve_in": "HSE06, DD-r²SCAN and HISS", "barrier_on_the_curves_eV": {"HSE06": "over 2.5", "DD-r²SCAN": "over 2.5", "HISS": "over 2.5", "r²SCAN": "over 2.5"}, "Marcus's_barrier_eV": {"HSE06": "over 2.5", "DD-r²SCAN": "over 2.5", "HISS": "over 2.5", "r²SCAN": 2.22}, "emitted_light_eV": {"HSE06": 3.45, "DD-r²SCAN": 4.74, "HISS": 4.1, "r²SCAN": 2.89}, "its_width_at_0_K_eV": {"HSE06": 0.51, "DD-r²SCAN": 0.56, "HISS": 0.54, "r²SCAN": 0.5}, "absorbed_light_that_frees_the_carrier_eV": {"HSE06": 5.48, "DD-r²SCAN": 6.95, "HISS": 6.26, "r²SCAN": 4.8}, "doubts_on_the_cross_section": "In HSE06 the capture releases over three times its relaxation energy, where one vibration gives far too little, and other routes usually take over.", "direct_multiphonon_cross_section_at_300_K_cm²": {"HSE06": "under 1e-24", "DD-r²SCAN": "under 1e-24", "HISS": "under 1e-24", "r²SCAN": "under 1e-24"}, "in_HSE06": {"coupling_eV_per_u½Å": 0.034, "coupling_taken_at": "Pt_Si(-1)", "Sommerfeld_factor_at_300_K": 1.0}}, "hole_capture": {"reaction": "Pt_Si(-1) + h⁺ → Pt_Si(0)", "centre": "attractive", "energy_released_eV": {"HSE06": 3.35, "DD-r²SCAN": 4.72, "HISS": 3.78, "r²SCAN": 2.75}, "barrier_rests_on_an_extended_curve_in": "DD-r²SCAN and HISS", "barrier_on_the_curves_eV": {"HSE06": "not found, as too few points count", "DD-r²SCAN": "over 2.5", "HISS": "over 2.5"}, "Marcus's_barrier_eV": {"HSE06": 1.35, "DD-r²SCAN": "over 2.5", "HISS": 1.69, "r²SCAN": 0.85}, "emitted_light_eV": {"HSE06": 2.35, "DD-r²SCAN": 3.63, "HISS": 2.72, "r²SCAN": 1.81}, "its_width_at_0_K_eV": {"HSE06": 0.52, "DD-r²SCAN": 0.56, "HISS": 0.54, "r²SCAN": 0.51}, "absorbed_light_that_frees_the_carrier_eV": {"HSE06": 4.38, "DD-r²SCAN": 5.84, "HISS": 4.88, "r²SCAN": 3.72}, "doubts_on_the_cross_section": "An attractive centre often captures much faster through its hydrogen-like states.", "direct_multiphonon_cross_section_at_300_K_cm²": {"DD-r²SCAN": "under 1e-24", "HISS": "under 1e-24", "r²SCAN": 1.2e-21}, "in_HSE06": {"coupling_eV_per_u½Å": 0.012, "coupling_taken_at": "Pt_Si(-1)", "Sommerfeld_factor_at_300_K": 63.0}}, "agreement_between_methods": {"the_level_lies": {"in the gap's lower half": "HSE06, DD-r²SCAN, HISS and r²SCAN"}, "the_lower_barrier_on_the_curves_is": {"neither, within 0.05 eV or both too high": "DD-r²SCAN and HISS", "the hole's": "r²SCAN"}, "the_electron's_capture_is": {"inverted": "HSE06, DD-r²SCAN, HISS and r²SCAN"}, "the_hole's_capture_is": {"inverted": "HSE06, DD-r²SCAN, HISS and r²SCAN"}, "range_of_λ_among_the_hybrids_as_percent_of_its_mean": 8}, "atoms_in_HSE06": {"orbital_that_takes_the_carrier": "By Löwdin's projections at x = 0.5 and one k-point, which can make like atoms differ, it has 50% on Pt1 (mostly d), 21% on O1 (mostly p) and 20% on O2 (mostly p), and 0% on the half of the atoms that is furthest from the defect.", "bonds_and_near_distances_that_change_most_Å_from_0_to_-1": ["O2–Pt1 1.869 → 1.950", "O1–Pt1 1.868 → 1.942", "O1–Si4 1.615 → 1.561", "Si3–O2 1.614 → 1.574", "Si1–O3 1.631 → 1.600", "Si2–O4 1.630 → 1.599"], "columns": "atom | place at x = 0, in Å from the defect's middle | move to x = 1, in Å | moments at x = 0 and 1, in μB | Bader charges likewise", "nearest_atoms": ["Pt1 | 0.00 0.00 0.00 | 0.03 -0.01 0.11 | 1.02 0.64 | 1.66 1.40", "O1 | -1.27 1.22 -0.63 | 0.08 0.13 0.06 | 0.21 0.01 | -1.26 -1.44", "O2 | 1.67 -0.56 0.62 | -0.24 -0.50 0.35 | 0.21 0.00 | -1.26 -1.43", "O3 | -0.88 -0.07 1.67 | -0.02 0.08 0.08 | 0.21 0.15 | -1.24 -1.32", "O4 | 0.38 -0.78 -1.68 | 0.12 0.04 0.09 | 0.21 0.15 | -1.24 -1.34", "Si1 | -2.48 -0.07 1.98 | 0.00 0.05 0.00 | 0.01 0.01 | 3.33 3.33", "Si2 | 1.14 -2.18 -2.00 | 0.02 0.05 0.00 | 0.01 0.01 | 3.33 3.33", "Si3 | 2.64 -0.48 1.91 | -0.07 -0.12 0.05 | 0.02 0.00 | 3.34 3.33", "Si4 | -1.70 2.06 -1.94 | 0.05 -0.01 0.05 | 0.02 0.00 | 3.34 3.33", "O5 | 1.95 -2.85 -0.78 | 0.15 -0.01 -0.14 | 0.00 0.00 | -1.67 -1.67", "O6 | 2.28 -1.76 2.80 | 0.22 0.05 0.34 | 0.01 0.00 | -1.67 -1.67"]}, "curves_in_HSE06": {"columns": "x | Q in u½Å | the cell's energy in eV above its own minimum, of Pt_Si(0) | of Pt_Si(-1). Brackets mark a point that the curve leaves out, as one charge's electrons are changing their state there or before it, and a dash one that wasn't obtained.", "points": ["-1.35 | -6.36 | 2.613 | (4.365)", "-1.04 | -4.91 | 1.427 | (3.002)", "-0.74 | -3.49 | 0.645 | 2.014", "-0.43 | -2.03 | 0.190 | 1.308", "0.00 | 0.00 | 0.000 | 0.691", "0.17 | 0.78 | 0.022 | 0.516", "0.33 | 1.57 | 0.081 | 0.361", "0.50 | 2.35 | 0.175 | 0.225", "0.67 | 3.14 | 0.304 | 0.111", "0.83 | 3.92 | 0.469 | 0.031", "1.00 | 4.70 | 0.675 | 0.000", "1.37 | 6.43 | 1.330 | 0.199", "1.62 | 7.61 | (2.047) | 0.637", "1.88 | 8.84 | – | 1.429", "2.14 | 10.05 | – | 2.627"]}, "repeats": {"HSE06_in_72_sites_at_one_k_point": {"note": "An atom ended 0.4 Å from its start.", "level_above_valence_band_eV": 3.38, "distance_u½Å": 3.12, "relaxation_energies_eV": [1.02, 1.05], "barriers_eV": {"electron": "over 2.5"}, "sum_of_that_cell's_own_two_relaxation_energies_at_those_structures_eV": {"HSE06 in our DFT code": 1.237, "HSE06 in VASP 6.6.1, at 600 eV": 1.236}}}, "host_crystal": {"primitive_cell_Å": ["4.9192 0.0000 0.0000", "-2.4596 4.2602 0.0000", "0.0000 0.0000 5.4160"], "supercell_matrix": [[-2, 1, 0], [-2, -3, 0], [2, 1, 2]], "nearest_image_Å": 13, "means_over_directions_in_r²SCAN": {"optical_permittivity": 2.4, "static_permittivity": 4.5, "mean_longitudinal_optical_phonon_meV": 124}, "masses_of_one_band_and_valley_in_HSE06": {"electron": {"density_of_states": 0.49, "harmonic_mean": 0.49}, "hole": {"density_of_states": 4.2, "harmonic_mean": 3.0}}}, "notes_on_the_results": {"notes_with_values_in_HSE06_unless_they_name_another_method": ["In HSE06 and r²SCAN an atom moves by over 0.6 Å, so one straight vibration describes the change only roughly.", "A level that involves a strongly relaxed state can depend on the cell. "]}, "run_times": ["HSE06 relaxation and search for lower electronic states in our DFT code, 3 runs (144 atoms): 29 to 33 s each on one H200.", "HSE06 in our DFT code: both charges' relaxations, the points of both curves, and the searches for lower electronic states (144 atoms): 222 s on one H100.", "HSE06 relaxation of the perfect supercell, and band edges in the primitive cell, in our DFT code, 2 runs (72 to 144 atoms): 14 to 15 s each on one H200.", "HSE06 electron–phonon couplings with the band edges in our DFT code (144 atoms): 134 s on one H200.", "DD-r²SCAN in our DFT code: both charges' relaxations, the points of both curves, and the searches for lower electronic states (144 atoms): 315 s on one H200.", "DD-r²SCAN relaxation of the perfect supercell, and band edges in the primitive cell, in our DFT code (144 atoms): 16 s on one H200.", "HISS in our DFT code: both charges' relaxations, the points of both curves, and the searches for lower electronic states (144 atoms): 248 s on one H200.", "HISS relaxation of the perfect supercell, and band edges in the primitive cell, in our DFT code (144 atoms): 24 s on one H200.", "r²SCAN in our DFT code: both charges' relaxations, the points of both curves, and the searches for lower electronic states (144 atoms): 828 s on 32 vCPUs (AMD EPYC).", "r²SCAN relaxation of the perfect supercell, and band edges in the primitive cell, in our DFT code (144 atoms): 10 s on 32 vCPUs (AMD EPYC).", "HSE06 in our DFT code: both charges' relaxations, the points of both curves, and the searches for lower electronic states (72 atoms): 106 s on one H200."]}